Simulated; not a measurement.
{"material": "amorphous SiO₂/largely crystalline HfO₂ with an oxide layer of 75% W and 25% Sr", "family": "dipole layers between amorphous silica and largely crystalline hafnia", "design": {"dopant": "W", "codopant": "Sr", "share": 25}, "added_cations_1e14_per_cm2": {"Sr": 1.81, "W": 5.44}, "method": "Learned potentials made this structure. NEP89 quenched the two films, and PET-MAD relaxed them, and then, with every mass set to 25 u, melted the middle of the stack at 5000 K, held it at 3200 K for 4.5 ps, cooled it to 1400 K in 9 ps and then to 100 K, and relaxed it. r²SCAN at 500 eV (PAW, Γ point, dipole correction) then relaxed it for up to 12 steps, towards 0.12 eV/Å. Atoms tagged 0 stayed where the potentials put them, and those tagged 2 moved as one body. The undoped stacks' and crystalline oxides' values were calculated beforehand in the DFT code, with the same PAW files. A threshold shift is the vacuum step of a blank, which is the same stack with a layer of HfO₂, less this stack's.", "check_against_measurements": "This method missed its check: for six elements, differences between mean shifts were 0.32 V off, where 0.25 was allowed and predicting no change gives 0.44. That supports a large change's direction, and not its size. The other quantities are unchecked. Measured with Sr alone, in other stacks: the most negative of five caps of unknown dose (Kirsch et al., Applied Physics Letters, 2008), whose shifts were 0.25 to 0.6 V in size (Sivasubramani et al., VLSI Symposium 2007). No measured shift was compared for W.", "limits": "There is no silicon channel, gate metal or fixed charge, and the layer was put at the interface by hand. The potentials have no explicit long-range electrostatics. PET-MAD's energies favour large dipoles more than r²SCAN's do, so it probably exaggerates differences between layers. The slab's free faces can set its gap. The melt's height is fixed by an assumed volume for each oxide, which the added thickness mostly repeats.", "note": "This is one small glass. Its step scatters from glass to glass by 0.6 to 1.2 V, depending on the layer, so only the mean of many is a prediction. A state's shares are as the DFT code divides it among the atoms, and another division would give other shares.", "zero_of_the_shifts": "The blank only adds HfO₂ to HfO₂, which should shift nothing, yet its vacuum step lies 0.26 ± 0.05 V from that of the stack with no layer, for an unknown cause. So the zero of these shifts is unsure by about that much, and those from the blank were mostly more negative than the measured ones.", "threshold_shift_of_all_cells_V": {"mean": -0.501, "standard_error": 0.077, "cells": 128, "mean_from_the_stack_with_no_layer": -0.236}, "r2SCAN": {"vacuum_step_hafnia_less_silica_eV": -0.773, "slab_gap_eV": 2.959, "highest_filled_state_shares": {"O": 0.95, "Si": 0.0, "Hf": 0.05, "Sr": 0.0, "W": 0.0}, "lowest_empty_state_shares": {"O": 0.38, "Si": 0.01, "Hf": 0.01, "Sr": 0.0, "W": 0.59}, "threshold_shift_V": -0.593, "largest_force_left_eV_per_angstrom": 0.114, "dopants": {"Sr": {"effective_coordination_number": 6.29, "oxygen_bond_angstrom": 2.6, "share_of_its_oxygens_on_Si": 0.07, "share_of_its_oxygens_on_Hf": 0.6}, "W": {"effective_coordination_number": 4.04, "oxygen_bond_angstrom": 1.803, "share_of_its_oxygens_on_Si": 0.21, "share_of_its_oxygens_on_Hf": 0.33}}, "Si_O_Si_bridges": 45, "oxygens_on_one_Si": 6, "O_O_bonds": 0}, "structure_from_the_learned_potentials": {"cell_angstrom": [10.5, 10.5, 30.0], "elements": "O O O O O Si Si O Si Si Si Si O O O O O O Si O O O Si O Si Si O Si Si O O O O O O Si O O O O Si O O O O Si Si Si O O O Si Si Si O O O O O O O Si O O O Si O O Si Si O O Hf O O O Hf Hf O O O O Hf O O Hf O O Hf O Hf O O O Hf O O O O O Hf Hf O O O O O O O Hf O O O O O O O Hf Hf Hf Hf O O O O O Hf O O Hf Hf O O Hf Hf O O Hf Hf O Hf Hf O O Sr Sr O O O O O O O W W O O O O O O O W W O W O W O O O O", "tags": "0001110111010010110000111011001110100011000101001010110000100111100011111221121121211121112222111222211222222112111211222111222222121121121112211111111111111111111111111111", "positions_angstrom": [[0.65, 7.372, 8.529], [7.923, 1.244, 8.758], [8.606, 9.774, 5.745], [2.537, 3.304, 12.607], [2.711, 9.602, 10.922], [8.03, 6.472, 9.841], [7.054, 9.508, 6.188], [6.878, 6.003, 10.902], [8.191, 2.811, 9.135], [6.167, 4.526, 10.896], [3.577, 5.791, 7.12], [3.346, 9.359, 12.423], [9.646, 9.429, 8.053], [1.666, 3.479, 5.193], [8.832, 7.86, 10.043], [0.365, 2.667, 7.291], [0.467, 4.472, 11.765], [2.719, 5.586, 11.202], [6.63, 6.561, 6.923], [2.725, 1.775, 6.815], [2.504, 6.864, 6.521], [7.392, 6.573, 8.368], [2.634, 2.343, 11.302], [1.411, 1.292, 11.216], [6.194, 2.599, 13.219], [6.426, 0.661, 8.495], [5.671, 0.353, 9.867], [9.53, 4.229, 11.145], [10.016, 9.482, 6.485], [9.395, 3.806, 5.42], [9.446, 2.895, 10.19], [9.188, 5.366, 10.044], [4.907, 9.764, 12.204], [0.58, 0.2, 6.302], [6.482, 1.372, 12.205], [1.262, 1.297, 7.304], [8.175, 3.65, 7.733], [7.003, 2.709, 5.494], [6.989, 3.414, 10.061], [4.848, 4.702, 10.021], [0.353, 3.848, 6.144], [1.536, 0.612, 8.733], [5.041, 6.431, 7.212], [5.809, 3.939, 12.385], [3.737, 4.37, 6.374], [2.949, 6.828, 14.278], [5.783, 1.675, 5.803], [3.136, 2.977, 5.809], [8.588, 4.325, 12.491], [4.432, 2.27, 5.076], [4.117, 6.183, 15.082], [7.929, 3.869, 6.147], [3.262, 4.766, 9.925], [1.491, 10.479, 10.254], [6.676, 9.743, 7.761], [6.801, 7.912, 6.018], [5.627, 1.62, 7.438], [6.175, 0.134, 5.362], [6.442, 7.918, 17.298], [0.434, 5.36, 6.761], [0.163, 8.031, 6.068], [10.115, 8.457, 9.246], [0.282, 9.428, 10.347], [5.143, 2.07, 14.419], [3.208, 7.89, 13.042], [0.928, 6.899, 6.974], [2.892, 5.455, 8.552], [7.207, 5.324, 6.036], [5.302, 0.606, 11.4], [1.909, 4.796, 12.363], [2.625, 3.271, 9.971], [1.804, 7.627, 15.224], [10.263, 2.617, 19.573], [1.582, 0.208, 22.911], [10.326, 8.313, 24.921], [6.829, 4.089, 21.073], [6.882, 7.883, 19.507], [3.329, 1.624, 23.394], [1.609, 6.626, 19.334], [9.793, 8.726, 15.148], [6.831, 0.255, 24.866], [5.028, 0.443, 16.852], [10.327, 6.873, 23.397], [5.086, 6.65, 19.285], [7.375, 5.078, 15.538], [8.574, 5.214, 20.793], [5.078, 7.988, 23.107], [3.358, 9.35, 20.976], [1.588, 10.481, 20.776], [6.834, 9.333, 20.938], [5.079, 9.461, 24.496], [8.59, 5.459, 22.912], [3.328, 0.255, 24.867], [8.575, 7.985, 23.11], [3.418, 2.628, 19.518], [3.389, 1.364, 21.26], [8.634, 9.119, 19.081], [6.825, 8.314, 24.924], [5.078, 2.739, 23.104], [6.83, 5.504, 24.866], [5.079, 4.21, 24.494], [1.559, 5.254, 20.78], [0.1, 2.398, 17.449], [10.331, 5.504, 24.871], [3.329, 5.506, 24.869], [3.329, 8.315, 24.922], [8.59, 0.208, 22.912], [1.581, 5.458, 22.912], [10.331, 0.253, 24.869], [10.335, 7.853, 19.551], [10.282, 1.352, 21.219], [8.579, 2.736, 23.109], [3.338, 6.616, 21.241], [9.655, 6.068, 14.602], [10.368, 4.084, 21.014], [1.578, 7.986, 23.11], [10.335, 6.611, 21.23], [3.255, 7.904, 19.546], [3.327, 6.875, 23.396], [6.826, 6.875, 23.397], [1.579, 9.46, 24.497], [6.543, 2.753, 17.172], [6.869, 1.378, 21.207], [1.369, 3.965, 18.961], [5.083, 0.212, 22.911], [10.33, 3.063, 24.918], [8.579, 9.459, 24.496], [6.827, 3.065, 24.92], [1.581, 2.736, 23.107], [1.581, 4.209, 24.496], [8.589, 10.458, 20.744], [3.331, 3.064, 24.921], [6.801, 6.626, 21.229], [5.094, 5.276, 20.783], [6.828, 1.626, 23.396], [10.306, 9.331, 21.008], [5.088, 1.449, 19.339], [8.582, 4.21, 24.496], [5.085, 0.02, 20.775], [8.564, 3.812, 19.255], [6.841, 2.695, 19.575], [10.33, 1.623, 23.395], [5.08, 5.46, 22.91], [5.19, 3.949, 19.191], [5.291, 5.331, 16.916], [9.616, 0.0, 16.995], [2.648, 10.445, 13.48], [4.901, 8.946, 15.223], [7.524, 0.479, 15.791], [9.753, 3.51, 15.28], [1.927, 5.683, 13.669], [7.413, 2.802, 14.268], [1.654, 1.46, 19.406], [4.995, 8.942, 16.939], [0.071, 7.276, 15.657], [4.052, 1.618, 11.418], [3.274, 4.098, 20.875], [1.665, 10.41, 16.263], [3.565, 7.981, 17.41], [3.239, 3.26, 17.454], [10.482, 0.802, 14.395], [8.595, 1.293, 19.184], [8.588, 4.433, 14.447], [1.644, 0.824, 14.795], [1.91, 2.558, 15.375], [6.165, 1.539, 15.949], [8.531, 6.615, 19.346], [1.472, 3.544, 17.015], [1.114, 5.152, 16.456], [10.318, 7.491, 17.401], [5.085, 9.253, 19.071], [1.532, 9.115, 19.216]]}, "structure_after_r2SCAN": {"cell_angstrom": [10.5, 10.5, 30.0], "elements": "O O O O O Si Si O Si Si Si Si O O O O O O Si O O O Si O Si Si O Si Si O O O O O O Si O O O O Si O O O O Si Si Si O O O Si Si Si O O O O O O O Si O O O Si O O Si Si O O Hf O O O Hf Hf O O O O Hf O O Hf O O Hf O Hf O O O Hf O O O O O Hf Hf O O O O O O O Hf O O O O O O O Hf Hf Hf Hf O O O O O Hf O O Hf Hf O O Hf Hf O O Hf Hf O Hf Hf O O Sr Sr O O O O O O O W W O O O O O O O W W O W O W O O O O", "tags": "0001110111010010110000111011001110100011000101001010110000100111100011111221121121211121112222111222211222222112111211222111222222121121121112211111111111111111111111111111", "positions_angstrom": [[0.65, 7.372, 8.529], [7.923, 1.244, 8.758], [8.606, 9.774, 5.745], [2.472, 3.299, 12.584], [2.782, 9.647, 10.853], [8.05, 6.502, 9.823], [7.054, 9.508, 6.188], [6.904, 6.032, 10.88], [8.227, 2.806, 9.123], [6.203, 4.56, 10.822], [3.577, 5.791, 7.12], [3.415, 9.417, 12.358], [9.646, 9.429, 8.053], [1.666, 3.479, 5.193], [8.846, 7.883, 10.046], [0.365, 2.667, 7.291], [0.547, 4.612, 11.596], [2.919, 5.538, 11.206], [6.63, 6.561, 6.923], [2.725, 1.775, 6.815], [2.504, 6.864, 6.521], [7.392, 6.573, 8.368], [2.648, 2.348, 11.281], [1.427, 1.297, 11.199], [6.199, 2.696, 13.139], [6.426, 0.661, 8.495], [5.65, 0.386, 9.849], [9.6, 4.273, 11.049], [10.016, 9.482, 6.485], [9.395, 3.806, 5.42], [9.522, 2.919, 10.124], [9.202, 5.386, 9.946], [4.977, 9.809, 12.162], [0.58, 0.2, 6.302], [6.533, 1.46, 12.148], [1.262, 1.297, 7.304], [8.175, 3.65, 7.733], [7.003, 2.709, 5.494], [7.064, 3.418, 10.08], [4.944, 4.676, 9.847], [0.353, 3.848, 6.144], [1.536, 0.612, 8.733], [5.041, 6.431, 7.212], [5.792, 4.025, 12.309], [3.737, 4.37, 6.374], [2.996, 6.899, 14.151], [5.783, 1.675, 5.803], [3.136, 2.977, 5.809], [8.666, 4.371, 12.396], [4.432, 2.27, 5.076], [4.176, 6.254, 14.924], [7.929, 3.869, 6.147], [3.354, 4.737, 9.881], [1.517, 10.484, 10.242], [6.676, 9.743, 7.761], [6.801, 7.912, 6.018], [5.627, 1.62, 7.438], [6.175, 0.134, 5.362], [6.622, 8.163, 17.118], [0.434, 5.36, 6.761], [0.163, 8.031, 6.068], [10.132, 8.467, 9.249], [0.323, 9.418, 10.351], [5.136, 2.178, 14.308], [3.265, 7.931, 12.905], [0.928, 6.899, 6.974], [2.892, 5.455, 8.552], [7.207, 5.324, 6.036], [5.345, 0.667, 11.39], [1.962, 4.83, 12.302], [2.687, 3.257, 9.94], [1.898, 7.766, 15.076], [10.396, 2.857, 19.38], [1.737, 0.452, 22.698], [10.481, 8.558, 24.708], [6.979, 4.326, 20.875], [7.036, 8.114, 19.298], [3.484, 1.869, 23.182], [1.763, 6.867, 19.125], [9.918, 8.871, 14.93], [6.985, 0.499, 24.653], [5.077, 0.639, 16.663], [10.482, 7.118, 23.185], [5.238, 6.874, 19.082], [7.396, 5.232, 15.407], [8.721, 5.451, 20.59], [5.232, 8.232, 22.894], [3.509, 9.59, 20.772], [1.741, 10.729, 20.564], [6.986, 9.566, 20.723], [5.233, 9.705, 24.283], [8.744, 5.704, 22.699], [3.483, 0.5, 24.654], [8.73, 8.23, 22.897], [3.598, 2.855, 19.328], [3.548, 1.604, 21.048], [8.792, 9.358, 18.875], [6.979, 8.558, 24.711], [5.233, 2.984, 22.891], [6.985, 5.748, 24.654], [5.234, 4.455, 24.282], [1.697, 5.495, 20.578], [0.228, 2.592, 17.277], [10.486, 5.749, 24.658], [3.484, 5.75, 24.656], [3.484, 8.56, 24.709], [8.744, 0.452, 22.699], [1.736, 5.702, 22.699], [10.486, 0.498, 24.656], [10.491, 8.093, 19.359], [10.438, 1.587, 21.004], [8.734, 2.981, 22.896], [3.493, 6.859, 21.027], [9.683, 6.206, 14.434], [10.51, 4.322, 20.824], [1.733, 8.23, 22.898], [10.488, 6.853, 21.019], [3.406, 8.142, 19.346], [3.482, 7.12, 23.184], [6.981, 7.119, 23.185], [1.734, 9.705, 24.284], [6.653, 2.922, 17.032], [7.028, 1.609, 21.004], [1.451, 4.238, 18.748], [5.238, 0.456, 22.698], [10.485, 3.308, 24.706], [8.734, 9.704, 24.284], [6.982, 3.309, 24.707], [1.736, 2.981, 22.894], [1.736, 4.454, 24.283], [8.738, 10.692, 20.545], [3.486, 3.308, 24.708], [6.949, 6.864, 21.014], [5.242, 5.515, 20.586], [6.983, 1.871, 23.183], [10.46, 9.57, 20.803], [5.25, 1.67, 19.139], [8.737, 4.454, 24.283], [5.239, 0.245, 20.573], [8.708, 4.055, 19.054], [7.0, 2.926, 19.386], [10.485, 1.868, 23.182], [5.235, 5.705, 22.697], [5.336, 4.173, 19.011], [5.339, 5.51, 16.796], [9.699, 0.186, 16.817], [2.724, 10.508, 13.398], [5.066, 9.09, 15.036], [7.589, 0.62, 15.664], [9.741, 3.643, 15.186], [1.943, 5.764, 13.574], [7.402, 2.927, 14.2], [1.818, 1.721, 19.201], [5.143, 9.144, 16.748], [0.154, 7.413, 15.475], [4.081, 1.664, 11.444], [3.407, 4.342, 20.654], [1.684, 10.571, 16.109], [3.729, 8.153, 17.209], [3.366, 3.54, 17.281], [10.576, 1.009, 14.199], [8.738, 1.529, 18.984], [8.622, 4.595, 14.336], [1.725, 0.992, 14.648], [2.023, 2.71, 15.254], [6.263, 1.722, 15.801], [8.685, 6.854, 19.148], [1.581, 3.76, 16.861], [1.158, 5.334, 16.23], [10.414, 7.669, 17.206], [5.222, 9.476, 18.868], [1.685, 9.361, 19.007]]}, "run_times": ["melt and quench of 2 cells with the learned potential PET-MAD, 64 runs (172 atoms): 2,326 to 5,954 s each on 4 vCPUs (AMD EPYC, Intel Xeon).", "r²SCAN relaxation, 128 runs (172 atoms): 147 to 1,812 s each on 16 vCPUs (AMD EPYC, Intel Xeon).", "HSE06 single point, 4 runs (172 atoms): 486 to 867 s each on 16 vCPUs (AMD EPYC, Intel Xeon)."]}